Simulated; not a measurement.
{"formula": "Ag4Au2Ga", "space_group": "Cmmm", "property": "Bader charges", "method": {"name": "r²SCAN, with Bader's analysis of the density", "program": "our DFT code", "known_error": "In our tests on over 100 crystals, our DFT code's and VASP's mean charges of an element differed by 0.01 e in the median, and by about 0.3 e at most, in perchlorates, where our DFT code's match a calculation with all the electrons."}, "notes": ["A Bader charge is not an oxidation state: in a salt it's usually smaller, and in an alloy it also counts how the atoms share the space.", "Our own script averages the atoms' charges, and gives any maximum of the density on a bond between two like atoms of a non-metal or metalloid to those atoms.", "Electrons between the atoms, as in an electride, count as an atom's unless the density has a maximum there.", "The values leave out spin–orbit coupling."], "structure": {"cell": {"a": 7.69, "b": 8.159, "c": 4.095}, "sites": [["Ag", "4e", 0.25, 0.25, 0], ["Ag", "4h", 0.3159, 0, 0.5], ["Au", "4j", 0, 0.2, 0.5], ["Ga", "2a", 0, 0, 0]], "relaxed_in": "r²SCAN", "starting_structure": "a calculated one from the Alexandria database"}, "values": {"mean_charges_e": {"Ag": 0.11, "Au": -0.5, "Ga": 0.57}, "mean_basin_volumes_Å3": {"Ag": 18.6, "Au": 20.5, "Ga": 13.2}}, "ground_state": {"method": "r²SCAN", "program": "our DFT code", "energy_above_hull_meV_per_atom": 84, "magnetic_order": "none"}, "run_times": {"this_property": ["Our DFT code, r²SCAN single point with Bader charges (7 atoms, 700 k-points): 36 s on 4 vCPUs (Intel Xeon)."]}}